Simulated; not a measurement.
{"formula": "Ti3Pd4Au2", "space_group": "P-1", "property": "magnetic ground state among collinear orders", "method": {"name": "r²SCAN", "program": "dft", "known_error": "On metals with no moment on V to Ni or in an f shell in our tests, it told rightly whether a magnet has a net moment or is an antiferromagnet in 4 of 7, gave moments to 7 of 18 that have no magnetic order, and made weak magnets' moments several times too large. Its competing phases and elements may have used any of our builds. Put on one zero, their energies agreed within 0.13 meV per atom in nine of ten, but about one magnetic run in fifty ended in another state."}, "notes": ["The moments are spins alone, and a site's is that within a sphere whose radius is about 0.4 of its atom's shortest bond.", "A label such as Ti2 counts that element's sites, in the structure's order.", "The values with spin–orbit coupling rest on a further run, with no atom moved and the spins started along c. All the others leave it out."], "caution": "Some of these results are doubtful; see the notes after them.", "values": {"magnetic_order": "antiferromagnetic", "kind_of_order_is_decided_in_this_method": false, "net_moment_μB_per_formula_unit": 0.0, "site_moments_μB": {"Ti2": [0.26, -0.26], "Ti3": [0.09, -0.09]}, "with_spin_orbit": {"sizes_of_spin_moments_μB": {"Ti": {"from": 0.01, "to": 0.24}}}, "without_it_on_the_same_k_points": {"sizes_of_spin_moments_μB": {"Ti": {"from": 0.01, "to": 0.27}}}, "list_of_orders": [{"order": "the ground state's order (spins opposed in none of the Ti2–Ti2 pairs at 3.75 Å, none at 6.54 Å and all at 7.02 Å)", "energy_meV_per_magnetic_atom": -0.9}, {"order": "spins opposed in none of the Ti3–Ti3 pairs at 3.69 Å, all of the Ti2–Ti2 pairs at 3.75 Å, all at 6.54 Å and none at 7.02 Å", "energy_meV_per_magnetic_atom": -0.5}, {"order": "spins opposed in all of the Ti3–Ti3 pairs at 3.69 Å, none of the Ti2–Ti2 pairs at 3.75 Å, all at 6.54 Å and all at 7.02 Å", "energy_meV_per_magnetic_atom": -0.3}, {"order": "parallel spins", "energy_meV_per_magnetic_atom": 0}]}, "structure": {"cell": {"a": 4.826, "b": 7.64, "c": 8.166, "alpha": 71.98, "beta": 83.33, "gamma": 79.77}, "sites": [["Ti", "2i", 0.071, 0.2073, 0.4499], ["Ti", "2i", 0.2792, 0.1378, 0.8721], ["Ti", "2i", 0.3965, 0.5404, 0.779], ["Pd", "2i", 0.056, 0.5731, 0.3296], ["Pd", "2i", 0.1757, 0.3579, 0.1042], ["Pd", "2i", 0.3921, 0.9116, 0.6594], ["Pd", "2i", 0.4979, 0.3132, 0.5588], ["Au", "2i", 0.1617, 0.9779, 0.2306], ["Au", "2i", 0.2724, 0.7519, 0.0069]], "relaxed_in": "r²SCAN", "starting_structure": "a calculated one from the Alexandria database"}, "ground_state": {"method": "r²SCAN", "program": "dft", "energy_above_hull_meV_per_atom": 58}, "notes_on_the_results": {"notes": ["By their coarse meshes of k-points, the list's energies can be several meV off.", "The magnetic order is undecided, since the lowest states are too close to rank with confidence. One of them has a net moment of 0.5 μB per formula unit, and the values are for another. Spins are parallel out to 6.54 Å, and opposed in all of the Ti2–Ti2 pairs at 7.02 Å and in none at 7.20 Å. The spins form (001) layers 2.0 to 5.8 Å apart, two up and two down. DFT often gives a metal weak moments that the real one lacks, so this one's may not be real.", "This is the lowest state found from 17 collinear starts. The list's distances and energies, per magnetic atom, are from rougher runs with fewer k-points, on the structure relaxed from parallel spins. With the full k-points, and relaxed only where that promised a gain, this state lies 0.8 meV per magnetic atom below parallel spins. Relaxing this order promised next to no gain, so its structure is the one to which the parallel start relaxed. The list leaves out further states, from +0.3 up. The atoms that count as magnetic here are 1/3 of the Ti."]}}